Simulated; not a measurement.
{"step": "Ru(CO)5* → Ru(CO)4* + CO*", "covered_by": "C2H5*, 8 in the cell, or 5.0 a nm²", "face": "RuAl(100)", "about": "Part of a network of reactions for the thermal atomic layer deposition of RuAl on itself. The slab was cut from the crystal at rev-vdW-DF2's lattice (a = 2.993 Å), and is 8.8 Å thick, with its lowest 57% of atoms held and Al outermost. In rev-vdW-DF2 it had the lowest surface energy of 8 endings of 5 low-index faces that aren't polar, each in its smallest cell, at chemical potentials midway between those of the film's equilibria with its two neighbouring solids. In rev-vdW-DF2's tests of this slab with Cl, CO and an adatom, a finer k-mesh than the energies' moved an energy of adsorption by up to 0.02 eV (0.9%), a wider cell (where the site was the same) by 0.02 eV (0.9%), and more held layers by 0.02 eV (1.2%), where the percentages are of those energies' mean size.", "method": "Plane-wave PAW DFT in our DFT code. rev-vdW-DF2 made the structures and vibrations, from starts that learned potentials proposed, and r²SCAN+rVV10, optB88-vdW and RPBE are single points on those structures. optB88-vdW is close kin to rev-vdW-DF2, so their agreement shows little. RPBE has no dispersion, so it binds large fragments too weakly, to the slab and to each other. A star marks what is adsorbed. Energies are electronic, with no zero-point energy unless they say so. PET-MAD ran with D3 dispersion. The slab is Al72Ru54, with its lowest 72 atoms held, in a cell of 1.61 nm² by 27.5 Å, with a dipole correction. Its k-mesh is 2×2 shifted for structures and 3×3 for energies, which are extrapolated from a Gaussian smearing of 0.2 eV. Each energy had a search for lower electronic states. rev-vdW-DF2's also tested for a magnet, and the other methods have spin only where it found one. In a bond or a structure the slab's atoms are marked (s) and the layer's (l), and z is from the slab's highest atom under the layer alone. Atoms count as bonded within 1.22 times the sum of their covalent radii plus 0.1 Å, and hollows of different stacking aren't told apart. Wavenumbers are with the slab held still, so by the reduced mass the stretch of a bond to one of its atoms is too low, by up to about half where that atom is much the lighter. The layer is held still too, so the stretch of a heavy atom's bond to one of its light atoms can be several times too low. The layer's copies are spectators, and whatever the equation names is added to them. Every structure has that same count, which stay whole on the slab but are arranged anew, and its energy is taken against the layer alone, as its own search arranged it, which needn't be the lowest way. What is added can squeeze the spectators into the rest of a small cell, which can cost more than on a wide face at this coverage. Only a metal atom that is added, bare or in a complex, may bond to spectators, and not if one of its ligands is their like. Any other bond to one counts as another species, and so as another step. Whether such a layer would form, or last at a process's temperature, isn't tested here. Each reactant and product is at its lowest found, in a cell of its own with the whole layer. But Ru(CO)5* was sought by landing the free molecule, so a lower form may lie behind a barrier. A path may pass through such a form, and the values still count from the given one.", "the_layer_alone_in_rev-vdW-DF2": {"copies_by_their_bonds": {"C to 1 Al": 8}}, "search": "The learned potential PET-MAD began 18 scans and 40 guesses with the bonds half made, tried tops in 64 further arrangements of the spectators, and refined the lowest. DFT tried 3 of its lowest paths, and a lower one may exist. Moves between sites, of the spectators too, are taken to be faster than the step.", "known_errors": ["Against 15 barriers of small molecules on Ru, Rh, Ir and NiAl, derived from measurements (three are those of functionals that match molecular beams, one of them RPBE), the mean absolute error was 0.41 eV (46% of the mean size) in rev-vdW-DF2, 0.50 (55%) in r²SCAN+rVV10, 0.35 (39%) in optB88-vdW and 0.16 (18%) in RPBE. On average rev-vdW-DF2 put the 7 from the gas 0.56 eV (77%) too low, the 5 splittings on the surface 0.29 eV (31%) too low and the 3 recombinations 0.28 eV (22%) too high. In rev-vdW-DF2, 29 differences between them of over 0.2 eV (0.87 on average) were 58% off, and 86% had the right sign. So rev-vdW-DF2 missed our pass mark (0.2 eV and 25%, with differences under 50% off and 85% right in sign). RPBE met it. Trends between faces are barely tested. No measured case had a halogen, a precursor or a large ligand, or was on Mo or a silicide.", "In all 26 whole reactions that were checked against tabulated enthalpies (of metal halides, carbonyls and RuO₄), all four methods put the way from the gaseous precursor to the film too far uphill, by a mean 1.6 to 1.9 eV a molecule (47% to 57% of the mean size). Their spread doesn't show this error, and how it's shared among the steps is unknown.", "That check is of clean faces. Among spectators only two values were checked, water's binding among O on Ru and CO's barrier to burning among O on Rh (with 0.44 of a layer, against the measured 0.5), and the mean absolute error was 0.18 eV (20% of the mean size) in rev-vdW-DF2, 0.33 (37%) in r²SCAN+rVV10, 0.18 (21%) in optB88-vdW and 0.27 (30%) in RPBE. These are too few for a pass.", "A lower arrangement may exist. A fragment that is no step's reactant has seldom had such a start.", "Of 161 random states and tops on covered faces, a search twice as long from another seed found one lower by over 0.1 eV for 29 (18%), by 1.12 eV at most, and only a higher one for 25. It found one for 1 of the 2 that had none.", "In 14 random cases with no spin in the narrower cells, VASP's r²SCAN+rVV10 gave the saddles' heights over their two ends within 0.008 eV of this program's on average (1.0% of their mean size), and 0.04 eV at worst."], "outcome": "The top is a saddle that was converged on DFT's forces, with a negative curvature along its mode. DFT relaxations from its two sides gave the structures before and after it. Those could stop at 0.05 eV/Å, so either may be a shelf and no true minimum.", "top_above_the_reactants_eV": {"covered": {"rev-vdW-DF2": 1.23, "r²SCAN+rVV10": 1.21, "optB88-vdW": 1.22, "RPBE": 1.33, "range": "0.12 eV, 10% of their mean size (0.02 eV without RPBE)"}, "clean": {"rev-vdW-DF2": 0.28, "r²SCAN+rVV10": 0.5, "optB88-vdW": 0.13, "RPBE": -0.24}}, "top_above_the_free_molecule_eV": {"covered": {"rev-vdW-DF2": 0.54, "r²SCAN+rVV10": 0.21, "optB88-vdW": 0.47, "RPBE": 3.61, "range": "3.40 eV, 282% of their mean size (0.33 eV without RPBE)", "signs": "agree"}, "clean": {"rev-vdW-DF2": -1.9, "r²SCAN+rVV10": -1.81, "optB88-vdW": -2.03, "RPBE": -0.65}}, "rise_of_the_top_from_the_clean_face_eV": {"rev-vdW-DF2": 2.43, "r²SCAN+rVV10": 2.02, "optB88-vdW": 2.49, "RPBE": 4.26, "range": "2.24 eV, 80% of their mean size (0.47 eV without RPBE)", "signs": "agree"}, "entrance": {"about": "A rough estimate of what it costs to get through the layer. PET-MAD pressed the molecule through the layer onto the slab and lifted it off in several ways, and DFT relaxed only the highest point of the lowest one or two, with the height of its centre held and springs that keep its bonds from stretching far, which can raise it. A point whose layer then moved by over 0.8 Å is passed over, so the easiest way in may be lower. It lay 1.9 Å from the slab. That is no saddle, it includes any rearranging of the layer, and the factor has no entropy. The layer moved by up to 0.4 Å in that relaxation, so a point further in may lie higher.", "above_the_free_molecule_eV": {"r²SCAN+rVV10": 0.77, "optB88-vdW": 0.69, "RPBE": 3.26, "signs": "agree"}, "°C": [200, 300, 400], "log10_Boltzmann_factor": {"rev-vdW-DF2": [-9.3, -7.7, -6.5], "r²SCAN+rVV10": [-8.2, -6.8, -5.8], "optB88-vdW": [-7.4, -6.1, -5.2], "RPBE": [-34.7, -28.7, -24.4], "range": [27.3, 22.6, 19.2], "range_without_RPBE": [1.9, 1.6, 1.3]}}, "rates": {"about": "By transition-state theory, at kT/h over the highest in free energy of the top and the two sides, with no tunnelling, diffusion or count of equivalent paths. Where two fragments meet, a constant is per site, and is to be multiplied by both coverages. The adsorbate's atoms vibrate harmonically on a rigid slab, with imaginary modes and those under 50 cm⁻¹ raised to that, which understates the entropy of what is loosely bound. They leave out the layer's own vibrations and the entropy of its arrangements. The products apart have no energy here, so no rise to them is counted.", "°C": [200, 300, 400], "forward": {"rev-vdW-DF2_zero_point_change_to_the_top_eV": -0.03, "rev-vdW-DF2_prefactor_over_the_top_at_300_°C_per_s": "8.9e+12", "log10_rate_constant_per_s": {"rev-vdW-DF2": [0.2, 2.4, 4.0], "r²SCAN+rVV10": [0.4, 2.6, 4.2], "optB88-vdW": [0.3, 2.5, 4.1], "RPBE": [-0.9, 1.5, 3.3], "range": [1.3, 1.1, 0.9], "range_without_RPBE": [0.2, 0.2, 0.2]}}, "from_the_gas": {"about": "Of an ideal gas that is trapped at every collision, and then either leaves or takes this step, on 15 sites a nm². It assumes a free way to where the path begins, which may be a ready hole in the layer, so the real chance may be orders of magnitude lower, as by the entrance's factor.", "collisions_per_site_and_s_at_10_Pa": [5200.0, 4700.0, 4400.0], "log10_chance_per_collision_if_the_way_in_is_free": {"rev-vdW-DF2": [-13.6, -12.6, -11.8], "r²SCAN+rVV10": [-10.1, -9.7, -9.4], "optB88-vdW": [-12.8, -11.9, -11.3], "RPBE": [-46.3, -39.6, -34.8], "range": [36.2, 29.9, 25.4], "range_without_RPBE": [3.5, 2.9, 2.4]}}}, "in_rev-vdW-DF2": {"apart": {"Ru(CO)5*": "Ru to 2 Al; C to 2 Al and 1 Ru; O to 1 Al; C to 4 Al and 1 Ru; O to 2 Al"}, "along_the_path": {"before": {"eV_against_the_top_on_the_structures_mesh": -1.23, "parting_Ru1–C6_Å": 2.13, "bonded": "Ru to 2 Al; C to 2 Al and 1 Ru; O to 1 Al; C to 4 Al and 1 Ru; O to 2 Al"}, "top": {"eV_against_the_top_on_the_structures_mesh": 0.0, "parting_Ru1–C6_Å": 2.68, "bonded": "Ru to 2 Al; C to 2 Al and 2 Ru; O to 1 Al; C to 4 Al and 1 Ru; O to 2 Al"}, "after": {"eV_against_the_top_on_the_structures_mesh": -0.02, "parting_Ru1–C6_Å": 2.95, "bonded": "Ru to 2 Al; C to 2 Al and 2 Ru; O to 1 Al; C to 4 Al and 1 Ru; O to 2 Al"}}, "at_the_top": {"bonds_to_the_slab_Å": {"Ru1–Al(s)": [2.7, 2.77], "C6–Al(s)": [1.96, 2.06], "C6–Ru(s)": [2.01, 2.29], "O7–Al(s)": [1.79], "C8–Ru(s)": [2.09], "C8–Al(s)": [2.14, 2.18, 2.36, 2.42], "O9–Al(s)": [1.93, 2.0]}, "own_bonds_Å": {"Ru1–C2": 1.88, "C2–O3": 1.15, "Ru1–C4": 1.92, "C4–O5": 1.16, "C6–O7": 1.36, "Ru1–C8": 2.08, "C8–O9": 1.44, "Ru1–C10": 1.96, "C10–O11": 1.15}, "bader_charge_e": -3.75, "bader_charges_e": {"Ru1": 0.52, "C2": 0.99, "O3": -1.1, "C4": 0.91, "O5": -1.1, "C6": -0.48, "O7": -1.25, "C8": -0.81, "O9": -1.32, "C10": 0.99, "O11": -1.1}, "work_function_eV": {"the_layer_alone": 4.15, "with_it": 4.54}, "wavenumbers_cm-1": "51i 53 76 81 98 110 112 120 122 140 241 267 324 343 368 375 391 411 429 455 479 489 502 514 532 545 595 634 856 1064 1951 1986 2033", "to_the_nearest_spectators_Å": ["O7–H(l) 2.23", "O5–H(l) 2.34", "O7–H(l) 2.52"], "structure_Å": "Ru1 0.00 0.00 2.09; C2 -1.23 0.81 3.25; O3 -1.89 1.36 4.03; C4 1.40 0.75 3.16; O5 2.03 1.21 4.02; C6 0.19 -1.95 0.26; O7 0.76 -2.71 1.24; C8 -0.89 1.05 0.54; O9 -1.84 2.03 1.00; C10 0.05 -1.52 3.34; O11 0.03 -2.34 4.14; Al(s) -1.47 -0.94 0.03; Al(s) 1.20 1.23 -0.09; Ru(s) -0.93 -3.03 -1.42; Ru(s) 1.10 -1.05 -1.29; Al(s) 1.45 -3.51 -0.21; Ru(s) -0.93 1.02 -1.55; Al(s) -1.09 3.25 -0.31; Al(s) -3.15 1.27 -0.30; H(l) -0.73 -4.25 1.84; H(l) 3.01 2.75 2.54; H(l) 1.71 -4.44 2.81"}}, "notes": ["Where a top lies below the reactants or the products, the barrier is only the rise to the higher of those.", "In RPBE the reactant lies above the free molecule at this structure, so barriers and rates from that state mean little there."], "run_times": ["a search for a fragment's layers with the learned potential PET-MAD (252 atoms): 12,454 s on 16 vCPUs (Intel Xeon).", "anneals by molecular dynamics, and relaxations with a learned potential, and not DFT (182 atoms): 106 s on one shared H100.", "relaxations with a learned potential, and not DFT (182 atoms): 1 s on one shared H100.", "rev-vdW-DF2 relaxation of a slab in our DFT code, 4 runs (182 atoms): 193 to 626 s each on 16 vCPUs (AMD EPYC, Intel Xeon).", "rev-vdW-DF2 single point on a slab in our DFT code, with a search for lower electronic states, 3 runs (182 to 193 atoms): 159 to 481 s each on 16 vCPUs (AMD EPYC, Intel Xeon).", "a search for a fragment's poses with the learned potential PET-MAD (137 atoms): 2,208 s on 16 vCPUs (AMD EPYC).", "a search for a step's saddles with the learned potential PET-MAD, 2 runs (137 to 193 atoms): 2,144 to 4,030 s each on 16 vCPUs (AMD EPYC).", "a search for a fragment's poses among spectators with the learned potential PET-MAD (193 atoms): 2,720 s on 16 vCPUs (AMD EPYC).", "rev-vdW-DF2 search for a saddle and its ends in our DFT code, with the learned potential PET-MAD choosing the steps (193 atoms): 4,454 s on 16 vCPUs (Intel Xeon).", "r²SCAN+rVV10 single point on a slab in our DFT code, with a search for lower electronic states, 2 runs (182 to 193 atoms): 281 to 362 s each on 16 vCPUs (AMD EPYC, Intel Xeon).", "optB88-vdW single point on a slab in our DFT code, with a search for lower electronic states, 2 runs (182 to 193 atoms): 128 to 131 s each on 16 vCPUs (AMD EPYC, Intel Xeon).", "RPBE single point on a slab in our DFT code, with a search for lower electronic states, 2 runs (182 to 193 atoms): 66 to 126 s each on 16 vCPUs (AMD EPYC, Intel Xeon).", "rev-vdW-DF2 force constants of an adsorbate by finite differences in our DFT code, 2 runs (193 atoms): 1,172 to 1,652 s each on 16 vCPUs (AMD EPYC, Intel Xeon)."]}